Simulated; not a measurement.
{"formula": "C12H9BrN2O", "space_group": "P-1", "property": "refractive index and optical absorption", "method": {"name": "r²SCAN+rVV10 by independent particles, moved to HSE06's gap, without excitons, local fields, phonons or spin–orbit coupling", "program": "dft", "known_error": "In our tests on three crystals of molecules or rare-gas atoms the refractive index was 6 to 9% too high, partly because their relaxed cells are denser than the measured ones."}, "notes": ["Local fields, which are strong in a molecule or a molecular ion, would lower the index most along its bonds, and can halve the birefringence, though they hardly changed a carbonate's.", "The onsets rest on HSE06's gap, which is too narrow in such crystals, and leave out excitons, which lower a real edge and so take back much of that error, or reverse it. In our two tests, that gap lay 0.3 and 0.4 eV above the measured edge of absorption.", "Coordinates of k are in the reciprocal axes of the conventional cell.", "The remaining notes are on the crystal's structure and ground state.", "In a crystal of molecules, the gap in r²SCAN+rVV10 was typically 35 to 45% narrower than by G₀W₀ in our tests."], "structure": {"cell": {"a": 6.067, "b": 7.968, "c": 10.841, "alpha": 90.87, "beta": 88.45, "gamma": 78.92}, "sites": [["C", "2i", -0.0054, 0.0408, 0.2405], ["C", "2i", 0.0654, 0.9411, 0.3415], ["C", "2i", 0.0892, 0.4491, 0.3034], ["C", "2i", 0.1026, 0.4583, 0.7487], ["C", "2i", 0.1041, 0.6391, 0.0984], ["C", "2i", 0.1102, 0.7435, 0.9851], ["C", "2i", 0.1527, 0.0787, 0.1543], ["C", "2i", 0.2963, 0.4525, 0.247], ["C", "2i", 0.2926, 0.8805, 0.356], ["C", "2i", 0.3055, 0.5514, 0.1436], ["C", "2i", 0.3813, 0.0157, 0.1709], ["C", "2i", 0.4518, 0.9168, 0.2713], ["H", "2i", 0.0574, 0.0878, 0.5916], ["H", "2i", 0.0746, 0.3742, 0.3848], ["H", "2i", 0.1817, 0.9089, 0.7707], ["H", "2i", 0.2247, 0.2071, -0.0019], ["H", "2i", 0.2678, 0.4584, 0.7074], ["H", "2i", 0.3712, 0.1324, 0.7175], ["H", "2i", 0.4493, 0.377, 0.2813], ["H", "2i", 0.4632, 0.5602, 0.0976], ["H", "2i", 0.5048, 0.0492, 0.1064], ["O", "2i", 0.2887, 0.7556, 0.9331], ["N", "2i", 0.0971, 0.3664, 0.85], ["N", "2i", 0.0965, 0.1801, 0.0519], ["Br", "2i", 0.3931, 0.7435, 0.4933]], "relaxed_in": "r²SCAN+rVV10", "starting_structure": "a measured one from the Crystallography Open Database"}, "values": {"refractive_index_at_long_wavelengths": 1.86, "electronic_permittivity": 3.47, "refractive_index_at_589_nm": 1.93, "refractive_index_at_589_nm_by_polarisation": {"at 34° from b": 1.54, "at 22° from a": 1.96, "at 41° from c": 2.24}, "birefringence_at_long_wavelengths": 0.592, "birefringence_at_589_nm": 0.701, "abbe_number": 15, "onset_of_direct_absorption_at_1_per_μm_eV": 3.56, "onset_above_band_gap_eV": 0.03, "onset_of_direct_absorption_at_10_per_μm_eV": 3.66, "direct_absorption_at_589_nm_per_μm": 0, "efficiency_of_an_ideal_solar_cell_0.5_μm_thick_by_direct_absorption_percent": 1.0}, "ground_state": {"method": "r²SCAN+rVV10", "program": "dft", "energy_above_hull_meV_per_atom": 259, "magnetic_order": "none"}, "notes_on_the_results": {"notes": ["Every transition is moved up by 0.76 eV, which makes the least direct gap 3.56 eV, as in HSE06. The band gap in HSE06 is 3.53 eV, and without phonons nothing is absorbed between the two.", "The transition across r²SCAN+rVV10's least direct gap, at a point near k = (0.47, 0.38, −0.46), is weak: its Kane energy 2|p|²/m is 0.34 eV, as a mean over polarisations. The first transition at that point whose mean Kane energy is 1 eV or more lies 1.50 eV higher. But absorption is strong just above that gap, so the transition across the least direct gap doesn't describe the edge.", "Some polarisation reaches 1 per μm at 3.56 eV, and at 4.47 eV all of them do, a spread of 0.91 eV. The first polarisation lies at 47° from c and the last at 43° from a, 87° apart. In between, the strongest absorption falls back to 0.00 per μm, at 4.27 eV.", "Up to 11 eV, the mean ε₂, smoothed by 0.1 eV, has 5 peaks, of which the lowest in energy and the most prominent are 2.7 at 3.8 eV, 4.0 at 5.0 eV, 3.5 at 6.0 eV and 3.0 at 9.3 eV.", "The remaining notes are on the crystal's structure and ground state.", "Its volume ends 7% smaller than in the measured structure from which it began. The calculation leaves out thermal and zero-point expansion."]}, "run_times": {"this_property": ["HSE06 single point with band energies (50 atoms, 24 k-points, bands at 7 k-points): 25 s on 32 vCPUs (AMD EPYC).", "r²SCAN+rVV10 single point with independent-particle optics (50 atoms, 36 k-points, 18-point k-mesh for the optics, 203 bands, k·p interpolation between the k-points): 28 s on 16 vCPUs (AMD EPYC).", "r²SCAN+rVV10 single point with independent-particle optics (50 atoms, 36 k-points, 1 k-point for the optics, 71 empty bands): 26 s on 16 vCPUs (AMD EPYC).", "Together these used 28 vCPU-minutes."]}}